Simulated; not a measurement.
{"film": "amorphous Ga–Zn oxide (Ga:Zn = 2:1)", "defect": "one added H", "method": "Plane-wave PAW DFT in VASP 6.6.1, with the potentials In_d, Ga_d_GW, Zn, O and H, at 450 eV, in a periodic amorphous cell of about 72 metal atoms, made self-consistent at the one k-point (¼, ¼, ¼). Each run begins with a rough one in PBEsol, which in a charged cell gives a BRMIX warning, as it starts from neutral atoms. Every run is a single point at a structure that r²SCAN relaxed in our DFT code, in a cell that a learned potential had quenched. A defect's structure is a minimum from a search about one site. It needn't be the lowest there, nor its charge the stable one. The cell has one defect for about 100 O, and a uniform background cancels any charge. Its O are matched to the perfect film's by the least movement, which also names any vacant site, and a distance from the defect is from the nearest of that site and its H. The O K edge is the absorption of X-rays by one O's 1s electron, in the dipole approximation, as the mean of three polarisations. The cell is made self-consistent, without spin, with a whole 1s electron or half of one taken from that O and from the cell, in the meta-GGA r²SCAN or LAK. With that density held, the empty levels are found at four special k-points. A line's energy is its level, plus the cost in total energy of the whole hole in the same functional, plus one constant for each method, which puts crystalline ZnO's highest peak at 537.6 eV, the median of seven published spectra, which span 1.1 eV. Lines are Gaussians, 1 eV wide at half height, and there are no vibrations or excitations of a second electron. Everything is for 528 to 548 eV. The edge is where the cross-section first reaches 0.25 Mb, the mean energy is weighted by it, and a peak is a maximum that stands out by 3% of the highest. An initial-state shift is the depth of r²SCAN's 1s level with no hole, less the mean in the perfect cell. For that, the levels of the half of the atoms that lie furthest from the defect are aligned with the perfect cell's. The O is the hydroxyl's, or at a vacancy the one within 4 Å whose level the vacancy changes most, up or down. It's compared with the O at the same site of the perfect film. A film's spectrum would be the mean over all its O. The initial-state shifts aren't corrected for the charged defect's periodic images or background. In, Ga and Zn count as bonded to O within 2.65, 2.35 and 2.5 Å, and to H within 2.45, 2.2 and 2.25, and H to O within 1.3.", "film's_making": "The film is modelled by 8 cubic, periodic and stoichiometric cells of 168 atoms, with no surface and no hydrogen of their own. A learned potential cooled each from a melt, at 10 K/ps from 1,900 to 700 K, at no pressure. r²SCAN relaxed the cells to zero pressure, though a cube keeps a shear stress of about 1 GPa, and aged them: it put a vacancy (neutral, and +2) or a proton at each O, or a hydride beside each metal atom, relaxed, undid that and relaxed again, and kept any form that was over 0.04 eV lower with no O–O or metal–metal bond. A wider search can still find lower ones. A sputtered or ALD film isn't made so, and its structure may differ.", "known_errors": "At three sites in r²SCAN with a whole hole, a 3×3×3 mesh in place of the four k-points changed the cross-section by 1% on average, and moved the edge and peaks by at most 0.1 eV, though a faint peak can come or go. No larger cell was tried, and no second code has repeated a spectrum.", "lab_check": "Six measured peaks of crystalline β-Ga₂O₃, In₂O₃ and Mg(OH)₂ were compared with our nearest ones. On the scale that we had fixed beforehand, from the highest peaks of ZnO and MgO, r²SCAN's with a whole hole were 1.0 eV off on average, or 30% of the peaks' spacing, which misses our bar of 15%. That matched different peaks of MgO, so after seeing the spectra we set the scale here on ZnO alone. On it the miss is 0.5 eV (15%) with a whole hole in either functional, which is no fresh test. Half a hole does as well on the oxides, but gives no separate first peak in the hydroxide. The heights weren't checked, and we found no measured spectrum of a film like these or of a defect.", "series": "O K edges: added H atoms in amorphous Ga–Zn oxide (Ga:Zn = 2:1)", "cell": {"name": "cell 6, site 112", "atoms_with_no_defect": "Ga48 Zn24 O96", "side_Å": 12.84, "film's_density_g/cm³": 5.08}, "charge": "+1", "hydrogen_is": "a hydroxyl", "atoms_within_4_Å_of_the_defect_or_described_below,_by_their_numbers_in_this_cell,_xyz_in_Å": "H 168: 0.00 0.00 0.00; O 166: 0.96 -0.17 -0.04; O 154: -1.81 -0.68 0.19; O 147: 0.21 2.28 -0.48; Zn 59: 1.37 -1.92 0.63; Zn 57: -1.22 -1.95 -1.08; Ga 34: 2.01 1.55 -0.27; Zn 65: -1.80 -0.19 2.03; O 75: -0.77 1.51 2.49; Ga 15: -0.60 2.76 1.12; O 116: -1.38 -0.76 -2.63; O 151: 0.18 -3.17 -0.46; Zn 58: 0.36 -0.56 -3.34; Ga 13: -0.32 2.65 -2.23; O 156: 3.42 0.33 -0.57; O 140: 2.31 2.30 1.45; Ga 10: -3.67 -0.60 0.17; Ga 0: -2.71 0.53 -2.51; Ga 14: 3.27 -1.17 -1.59; O 133: -2.15 2.27 -2.21; O 159: -1.04 -0.92 3.59; O 76: 1.32 -2.80 2.30; O 86: -2.44 2.84 0.91; O 149: 2.16 -1.08 -3.08; O 153: 2.82 -2.68 -0.54; O 167: 0.31 1.56 -3.62", "about_this_form": ["The film doesn't go back once this defect is undone, so its changes include a lasting rearrangement."], "O": "atom 166", "is": "a hydroxyl's O", "neighbours_(and_how_many_O_each_metal_has)": "Zn at 1.91 Å (4 O), Ga at 2.03 Å (5 O); H at 0.974 Å", "from_the_defect_Å": 0.97, "in_the_perfect_film": "Ga at 1.83 Å (4 O), Zn at 1.86 Å (4 O), Zn at 1.95 Å (4 O)", "moved_from_there_Å": 1.17, "initial-state_shift_in_r²SCAN_eV": 0.41, "of_which_the_change_from_the_perfect_film_eV": 0.89, "absorption_in_the_perfect_film": {"cross-section_in_Mb_at_every_0.5_eV_from_528_eV": {"r²SCAN, whole hole": "0.00 0.00 0.00 0.00 0.00 0.01 0.04 0.10 0.19 0.35 0.56 0.76 0.75 0.68 0.69 0.84 0.94 0.89 0.85 0.92 0.97 1.00 0.89 0.67 0.54 0.49 0.47 0.47 0.43 0.40 0.41 0.40 0.38 0.37 0.37 0.38 0.37 0.36 0.37 0.35 0.30", "r²SCAN, half a hole": "0.00 0.00 0.00 0.00 0.00 0.02 0.06 0.13 0.22 0.35 0.51 0.61 0.62 0.63 0.68 0.81 0.85 0.80 0.88 1.03 1.19 1.33 1.17 0.89 0.73 0.69 0.69 0.62 0.58 0.58 0.54 0.49 0.47 0.46 0.46 0.46 0.45 0.45 0.43 0.38 0.35", "LAK, whole hole": "0.00 0.00 0.00 0.00 0.00 0.01 0.05 0.12 0.22 0.37 0.59 0.75 0.72 0.64 0.67 0.82 0.92 0.89 0.85 0.89 0.92 0.94 0.83 0.64 0.53 0.48 0.47 0.46 0.40 0.38 0.40 0.38 0.36 0.36 0.36 0.37 0.36 0.36 0.37 0.34 0.30"}, "peaks_in_eV_(and_Mb)": {"r²SCAN, whole hole": "533.7 (0.78), 536.0 (0.94), 538.4 (1.00)", "r²SCAN, half a hole": "535.8 (0.85), 538.5 (1.33)", "LAK, whole hole": "533.6 (0.76), 536.1 (0.92), 538.4 (0.94)"}, "edge_eV": {"r²SCAN, whole hole": 532.2, "r²SCAN, half a hole": 532.12, "LAK, whole hole": 532.13}, "mean_energy_eV": {"r²SCAN, whole hole": 538.84, "r²SCAN, half a hole": 539.27, "LAK, whole hole": 538.78}}, "absorption_with_the_defect": {"cross-section_in_Mb_at_every_0.5_eV_from_528_eV": {"r²SCAN, whole hole": "0.00 0.00 0.00 0.00 0.00 0.00 0.00 0.00 0.01 0.03 0.10 0.25 0.42 0.67 0.93 1.04 1.08 1.15 1.16 1.10 1.10 1.04 0.92 0.73 0.65 0.60 0.47 0.39 0.40 0.41 0.43 0.44 0.42 0.39 0.36 0.34 0.36 0.38 0.42 0.49 0.52", "r²SCAN, half a hole": "0.00 0.00 0.00 0.00 0.00 0.00 0.00 0.00 0.01 0.05 0.12 0.21 0.34 0.53 0.71 0.78 0.77 0.78 0.84 0.94 1.02 1.16 1.19 1.10 1.07 0.97 0.82 0.68 0.58 0.56 0.57 0.54 0.50 0.44 0.41 0.40 0.41 0.44 0.51 0.55 0.54", "LAK, whole hole": "0.00 0.00 0.00 0.00 0.00 0.00 0.00 0.00 0.01 0.04 0.11 0.25 0.41 0.65 0.93 1.06 1.12 1.20 1.17 1.05 1.05 0.99 0.88 0.70 0.61 0.59 0.48 0.38 0.39 0.41 0.42 0.44 0.43 0.39 0.36 0.34 0.35 0.37 0.40 0.47 0.51"}, "peaks_in_eV_(and_Mb)": {"r²SCAN, whole hole": "536.8 (1.17), 543.4 (0.44)", "r²SCAN, half a hole": "538.8 (1.21)", "LAK, whole hole": "536.6 (1.21), 543.5 (0.44)"}, "edge_eV": {"r²SCAN, whole hole": 533.5, "r²SCAN, half a hole": 533.68, "LAK, whole hole": 533.49}, "mean_energy_eV": {"r²SCAN, whole hole": 539.42, "r²SCAN, half a hole": 540.06, "LAK, whole hole": 539.37}}, "change_from_the_perfect_film_eV": {"edge": {"r²SCAN, whole hole": 1.3, "r²SCAN, half a hole": 1.56, "LAK, whole hole": 1.36}, "mean energy": {"r²SCAN, whole hole": 0.58, "r²SCAN, half a hole": 0.79, "LAK, whole hole": 0.58}}, "run_times": ["r²SCAN ground state, with core levels and field gradients, in VASP, 2 runs (168 to 169 atoms): 411 to 451 s each on 16 vCPUs (Intel Xeon).", "r²SCAN single point with a core hole, and its absorption at that density, in VASP, 2 runs (168 to 169 atoms): 1,600 to 2,350 s each on 16 vCPUs (AMD EPYC, Intel Xeon).", "r²SCAN single point with half a core hole, and its absorption at that density, in VASP, 2 runs (168 to 169 atoms): 1,578 to 2,150 s each on 16 vCPUs (AMD EPYC).", "LAK single point with a core hole, and its absorption at that density, in VASP, 2 runs (168 to 169 atoms): 1,710 to 1,988 s each on 16 vCPUs (AMD EPYC).", "LAK ground state, with core levels and field gradients, in VASP, 2 runs (168 to 169 atoms): 666 to 983 s each on 16 vCPUs (AMD EPYC, Intel Xeon)."]}